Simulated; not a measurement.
{"formula": "Cs2PbBrCl3", "space_group": "I4mm", "property": "refractive index and optical absorption", "method": {"name": "r²SCAN with spin–orbit coupling, by independent particles, with the shift that would give HSE06's gap without the coupling, and without excitons, local fields or phonons", "program": "dft", "known_error": "In our tests it missed 15 measured gaps of compounds of Tl, Pb or Bi by 0.4 eV on average, mostly too low, and eight refractive indices were 4% too high."}, "notes": ["Each transition is smeared by 0.1 eV, which limits how well an onset is placed.", "If this is a halide perovskite, its gap with the coupling is far too narrow: in our tests by 0.5 eV with germanium, and in static cubic cells by 1.1 to 2.1 with tin and 1.5 with lead.", "The remaining notes are on the crystal's structure and ground state.", "Without spin–orbit coupling, the gap in r²SCAN+rVV10 of a halide of Tl or Pb is typically about 10% too narrow.", "With spin–orbit coupling a gap in r²SCAN+rVV10 is usually too narrow, so it needn't be nearer the real one than the gap without."], "values": {"refractive_index_at_long_wavelengths": 1.84, "electronic_permittivity": 3.39, "refractive_index_at_589_nm": 1.98, "refractive_index_at_589_nm_by_polarisation": {"across c": 2.01, "along c": 1.89}, "birefringence_at_long_wavelengths": 0.028, "birefringence_at_589_nm": 0.12, "abbe_number": null, "onset_of_direct_absorption_at_1_per_μm_eV": 2.35, "onset_above_band_gap_eV": 0.0, "onset_of_direct_absorption_at_10_per_μm_eV": 3.76, "direct_absorption_at_589_nm_per_μm": 0, "efficiency_of_an_ideal_solar_cell_0.5_μm_thick_by_direct_absorption_percent": 15.3}, "structure": {"cell": {"a": 5.595, "c": 17.595}, "sites": [["Cs", "2a", 0, 0, 0], ["Cs", "2a", 0, 0, 0.2755], ["Pb", "2a", 0, 0, 0.6305], ["Br", "2a", 0, 0, 0.802], ["Cl", "2a", 0, 0, 0.4697], ["Cl", "4b", 0, 0.5, 0.1339]], "relaxed_in": "r²SCAN+rVV10", "starting_structure": "a calculated one from the Open Quantum Materials Database"}, "ground_state": {"method": "r²SCAN+rVV10", "program": "dft", "energy_above_hull_meV_per_atom": 22, "magnetic_order": "none"}, "notes_on_the_results": {"notes": ["Every transition is moved up by 0.37 eV, which without the coupling would make the least direct gap 3.26 eV, as in HSE06. The coupling narrows r²SCAN's least direct gap by 0.92 eV, to 1.98 eV, which the shift makes 2.35 eV. It narrows r²SCAN's band gap by 0.92 eV, and the same change turns the 3.26 eV in HSE06 into 2.35 eV.", "Some polarisation reaches 1 per μm at 2.35 eV, and at 3.04 eV all of them do, a spread of 0.69 eV. By axis, it is first reached at 2.35 eV across c and 3.04 eV along c.", "Up to 9 eV, the mean ε₂, smoothed by 0.1 eV, has peaks of 1.9 at 4.1 eV, 3.0 at 5.6 eV, 2.3 at 6.9 eV and 2.3 at 7.7 eV.", "The mean index rises by 0.0413 from 656 to 486 nm, for an Abbe number of 23.6, which doesn't count, since the crystal absorbs at or near those wavelengths.", "Sunlight (AM1.5G) offers 8.2 mA/cm² above the band gap of 2.35 eV, of which a film 500 nm thick on a mirror, with no reflection at its front, absorbs 8.1. With only the radiative loss of a perfect absorber with that gap, a film's efficiency would be 15.3%.", "Without the coupling, by the same functional and shift, absorption would reach 1 per μm at 3.26 eV, which is at its band gap of 3.26 eV; the spread between polarisations would be 0.96 eV; the index at 589 nm would be 1.87; the Abbe number would be 14.8; a film's efficiency would be 2.5%."]}, "run_times": {"this_property": ["r²SCAN single point, 2 runs (7 atoms): 10 s (32 k-points) and 14 s (147 k-points) on 4 vCPUs (Intel Xeon).", "r²SCAN single point with band energies, 2 runs (7 atoms, 32 k-points): 16 s (bands at 16 k-points) and 23 s (bands at 51 k-points) on 4 vCPUs (Intel Xeon).", "HSE06 single point with band energies (7 atoms, 32 k-points, bands at 1 k-point): 12 s on 16 vCPUs (Intel Xeon).", "r²SCAN+SOC single point with band energies (7 atoms, 32 k-points, with a search for the band edges over many further k-points): 10 s on 16 vCPUs (Intel Xeon).", "r²SCAN+SOC single point with independent-particle optics (7 atoms, 75 k-points, 9,375-point k-mesh for the optics, 154 bands): 14 min on 16 vCPUs (Intel Xeon).", "r²SCAN single point with independent-particle optics (7 atoms, 75 k-points, 9,375-point k-mesh for the optics, 77 bands): 2.4 min on 16 vCPUs (Intel Xeon).", "r²SCAN single point with independent-particle optics (7 atoms, 75 k-points, 77 bands, k·p interpolation between the k-points): 37 s on 4 vCPUs (Intel Xeon).", "Together these used 4.5 vCPU-hours."]}}